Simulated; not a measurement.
{"formula": "SrCaSe2", "space_group": "P4/nmm", "property": "refractive index and optical absorption", "method": {"name": "r²SCAN+rVV10 by independent particles, moved to HSE06's gap, without excitons, local fields, phonons or spin–orbit coupling", "program": "dft", "known_error": "In our tests on 54 crystals with direct gaps over 1.2 eV, it missed the refractive index measured below the gap by 3% on average, while Abbe numbers were about a quarter too high, and absorption near the edge was often only half the measured."}, "notes": ["The onsets share the error of HSE06's gap. In our tests on 150 semiconductors to which it gave 1 to 4 eV, HSE06 missed the measured gap by 0.3 eV on average, and was up to about 1 eV too narrow in ionic ones.", "The remaining notes are on the crystal's structure and ground state.", "The gap in r²SCAN+rVV10 is typically 20 to 30% too narrow, by our tests."], "caution": "Some of these results are doubtful; see the notes after them.", "structure": {"origin_choice": 2, "cell": {"a": 4.31, "c": 12.135}, "sites": [["Sr", "2c", 0.25, 0.25, 0.1284], ["Ca", "2c", 0.25, 0.25, 0.6216], ["Se", "2c", 0.25, 0.25, 0.3809], ["Se", "2c", 0.25, 0.25, 0.8688]], "relaxed_in": "r²SCAN+rVV10", "starting_structure": "a calculated one from the Open Quantum Materials Database"}, "values": {"refractive_index_at_long_wavelengths": 2.21, "electronic_permittivity": 4.89, "refractive_index_at_589_nm": 2.32, "birefringence_at_long_wavelengths": 0.003, "birefringence_at_589_nm": 0.004, "abbe_number": 15, "onset_of_direct_absorption_at_1_per_μm_eV": 3.7, "onset_above_band_gap_eV": 0.7, "onset_of_direct_absorption_at_10_per_μm_eV": 3.86, "direct_absorption_at_589_nm_per_μm": 0, "efficiency_of_an_ideal_solar_cell_0.5_μm_thick_by_direct_absorption_percent": 0.7}, "ground_state": {"method": "r²SCAN+rVV10", "program": "dft", "energy_above_hull_meV_per_atom": 20, "magnetic_order": "none"}, "notes_on_the_results": {"notes": ["Every transition is moved up by 0.48 eV, which makes the least direct gap 2.99 eV, as in HSE06. That is also its band gap.", "The transition across r²SCAN+rVV10's least direct gap, at Γ, is forbidden or nearly so: its Kane energy 2|p|²/m is under 0.01 eV. The first transition at that point whose mean Kane energy is 1 eV or more lies 0.81 eV higher.", "Direct absorption that is under 1 per μm, but can still matter in a thick piece, begins at the least direct gap of 2.99 eV.", "The polarisations' onsets lie close together: their spread, from where one reaches 1 per μm to where all do, is 0.05 eV.", "Up to 10 eV, the mean ε₂, smoothed by 0.1 eV, has a peak of 7.4 at 6.6 eV.", "Sunlight (AM1.5G) offers 1.9 mA/cm² above the band gap of 2.99 eV, of which a film 500 nm thick on a mirror, with no reflection at its front, absorbs 0.3. With only the radiative loss of a perfect absorber with that gap, a film's efficiency would be 0.7%.", "Spin–orbit coupling, which is left out, narrows the least direct gap by 0.14 eV, and may move the onsets by as much.", "The remaining notes are on the crystal's structure and ground state.", "Another structure of this formula, one from Alexandria in space group R-3m, lies 10 meV per atom below the crystal."]}, "run_times": {"this_property": ["HSE06 single point with band energies (8 atoms, 50 k-points, bands at 2 k-points): 16 s on 16 vCPUs (AMD EPYC).", "r²SCAN+rVV10 single point with independent-particle optics (8 atoms, 100 k-points, 50-point k-mesh for the optics, 113 bands, k·p interpolation between the k-points): 53 s on 4 vCPUs (AMD EPYC).", "r²SCAN+rVV10 single point with independent-particle optics (8 atoms, 100 k-points, 1 k-point for the optics, 38 empty bands): 16 s on 4 vCPUs (AMD EPYC).", "Together these used 8.9 vCPU-minutes."]}}